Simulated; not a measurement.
{"title": "Electromigration barriers: the Al vacancy on Cu2Al3(0001)", "crystal": {"formula": "Cu2Al3", "structure": "D513", "space group": "P-3m1 (164)", "r²SCAN conventional cell's edges in Å, and its angles": [4.102, 4.102, 4.992, 90.0, 90.0, 120.0]}, "face": "A bare cut whose top atoms have shifted to the lowest form that was found within its own cell. The learned potentials PET-MAD and PET-OMat searched each of this plane's 5 cuts for such forms, and DFT relaxed their lowest few. Such a form can have a whole layer shifted, or atoms exchanged. Another cut was the lowest before that search, but in deeper slabs this form lies 0.09 J/m² (about 7% of the plane's surface energy) under it in r²SCAN. The lower one is richer in Al, so their order is that for a stoichiometric bulk's chemical potentials at 300 °C, and can reverse in a bulk that is short of Al. There was no search for a wider reconstruction. It has Al outermost. Those cuts are all between whole layers. A face with only part of its top layer wasn't among them, and can be lower.", "method": "Plane-wave PAW DFT, in a periodic slab of 90 atoms, 8.9 Å thick, with its lowest layers held, about 15 Å of vacuum and a dipole correction, at the perfect crystal's lattice at 0 K, with no spin–orbit coupling or zero-point energy. The learned potential PET-MAD proposed the starting structures, and gives none of the values. Structures and vibrations are r²SCAN's, without spin, with 0.25 eV of Gaussian smearing and k-points about 0.26 Å⁻¹ apart. Energies are single points on an interpolated mesh that is twice as fine, extrapolated from 0.15 eV of smearing to none, each with a search for lower electronic and magnetic states at 0.29 Å⁻¹. PBEsol and RPBE take those structures, scaled to their own volumes of the crystal. The smooth cutoff's middle is 450 eV in r²SCAN and 360 eV in the others. The vibrations of the saddle of hop 1 were run separately, in 4 minutes on an H100, and aren't among its listed runs.", "lab_check": "This method missed its lab check. The main method differed from 11 measured barriers of a metal's own adatom, on faces of Al, Cu, Ir, Rh and W, by 22% on average (9 too high), and gave no value for 1 more. Our limit for passing is 20%. Vacancies, formation energies and compounds' faces are unchecked.", "our_tests": "In r²SCAN, on pure metals, larger slabs moved 47 defects' easiest barriers on average by 5% of their mean size (0.29 eV at most, and 8 by over 10%), their formation energies by 10% (0.22 eV, and 22), and 39 activation energies by 4% (0.28 eV, and 7). Denser k-points moved barriers and activation energies by under 1% on average, and δD's prefactor by up to twofold. Compounds' faces weren't tested so. A search can miss a lower form or route. ", "about": "As this defect travels it carries 1 Al atom the other way. A migration barrier is the highest saddle of the lowest route found on which the defect advances without end, over the lowest form that has the same atoms, which needn't lie on that route. How much it carries depends on its number too, so the activation energy adds its formation energy, with atoms taken from or given to the bulk. That is an effective energy at 300 °C, with the chemical potentials that the bulk's single defects set at the exact composition. δD is its number per area in equilibrium, with its vibrations' entropy, times its diffusion coefficient and an atom's volume, on a terrace with no steps or thermal expansion. Neither δD nor the activation energy is given where it forms for under 0.15 eV in this slab, since a face with so cheap a defect wouldn't stay in this form. Rates are from classical harmonic transition-state theory, with the forms in equilibrium with each other, and are poor for barriers under about 0.15 eV. All methods use r²SCAN's vibrations of all the free atoms, in which any mode under 0.7 THz counts as that, but for a saddle's unstable one. Diffusion is that of a walk on the listed hops. A hop with no prefactor of its own takes that of r²SCAN's limiting one, and a form with no vibrations of its own takes the entropy of r²SCAN's lowest. The walk's count of parallel paths can be threefold off. The temperatures stand for a working chip, an accelerated test and the hottest step in making its wiring, at zero pressure. The current's force isn't calculated here. Lengths are in Å, volumes in Å³, charges in e and moments in μB. Directions have three indices. Bader charges are rough, and are left out where the program found their basins unstable.", "search": {"about": "The potential tried hops of near atoms of either element into an empty site, and of two in a chain where one alone fell back. The defect had to stay within about 5 Å across, with at most three further misplaced atoms or empty sites, and no deeper than 1.6 Å. That width left out its displaced neighbours. It sought no saddle over 7 eV. r²SCAN screened the likely hops by single points, and refined the lowest routes by climbing-image elastic bands.", "on the potential": {"forms": 6, "elastic bands": 16}, "in r²SCAN": {"single points": 8, "relaxations": 2, "elastic bands": 2}}, "supercell": [[6.1526, -10.6565, 0.0], [6.1526, 10.6565, 0.0], [0.0, 0.0, 24.0]], "top layers of the clean face, in r²SCAN": {"Al": {"mean Bader charge": 1.35}, "Cu": {"mean Bader charge": -2.72}}, "forms, with energies over each method's lowest": [{"form": 1, "energy, eV": {"r²SCAN": 0.0, "PBEsol": 0.0, "RPBE": 0.0}, "in r²SCAN": {"parts": [{"part": "Al vacancy", "site's depth under the top": 0.0, "neighbours": {"Cu": "3 at 2.51", "Al": "3 at 2.77"}, "neighbours in the perfect cell": {"Cu": "3 at 2.45", "Al": "3 at 2.78"}, "neighbours' mean Bader charges": {"Cu": -2.28, "Al": 1.46}}], "structure": {"elements, in order": "Al18Cu18Al35Cu18", "positions": [[0.0, 0.0, 7.297], [2.0509, 1.1841, 9.0453], [2.0509, 3.5522, 7.297], [4.1017, 4.7362, 9.0453], [4.1017, 7.1044, 7.297], [6.1526, 8.2884, 9.0453], [2.0509, -3.5522, 7.297], [4.1017, -2.3681, 9.0453], [4.1017, 0.0, 7.297], [6.1526, 1.1841, 9.0453], [6.1526, 3.5522, 7.297], [8.2034, 4.7362, 9.0453], [4.1017, -7.1044, 7.297], [6.1526, -5.9203, 9.0453], [6.1526, -3.5522, 7.297], [8.2034, -2.3681, 9.0453], [8.2034, 0.0, 7.297], [10.2543, 1.1841, 9.0453], [2.0509, 1.1841, 6.5], [4.1017, 2.3681, 8.0941], [4.1017, 4.7362, 6.5], [6.1526, 5.9203, 8.0941], [6.1526, 8.2884, 6.5], [2.0509, -1.1841, 8.0941], [4.1017, -2.3681, 6.5], [6.1526, -1.1841, 8.0941], [6.1526, 1.1841, 6.5], [8.2034, 2.3681, 8.0941], [8.2034, 4.7362, 6.5], [4.1017, -4.7362, 8.0941], [6.1526, -5.9203, 6.5], [8.2034, -4.7362, 8.0941], [8.2034, -2.3681, 6.5], [10.2543, -1.1841, 8.0941], [10.2543, 1.1841, 6.5], [6.1526, -8.2884, 8.0941], [4.1017, 2.368, 10.6132], [0.0211, 0.0129, 12.3178], [4.1017, -2.4133, 13.9601], [6.1496, 5.9254, 10.6253], [2.0679, 3.5422, 12.284], [6.1176, 1.2055, 13.9397], [6.159, 5.9285, 15.3762], [2.0449, -1.1839, 10.6252], [4.1022, 7.0795, 12.3177], [8.2428, 4.7593, 13.9596], [2.0487, -1.1926, 15.3796], [6.1585, -1.1842, 10.6252], [2.0443, -3.5482, 12.3088], [6.113, -5.8972, 13.9593], [6.1558, -1.1925, 15.3767], [8.206, 2.3633, 10.6252], [4.1018, 0.02, 12.2837], [8.2013, -2.3691, 13.9669], [8.213, 2.3711, 15.38], [4.1017, -4.7363, 10.6425], [6.135, 3.5425, 12.2846], [10.2535, 1.1875, 13.9661], [4.1017, -4.7362, 15.4681], [8.2064, -4.7311, 10.6255], [4.1014, -7.1116, 12.3092], [2.0863, 1.2048, 13.9399], [8.1971, -4.729, 15.3778], [10.2542, -1.1838, 10.6144], [6.1591, -3.5482, 12.3086], [4.1013, 4.6957, 13.9405], [10.2546, -1.1827, 15.4282], [6.1492, -8.2934, 10.6251], [8.1815, 0.0123, 12.3178], [6.1557, 8.2881, 13.9668], [6.1422, -8.2864, 15.377], [2.0555, 1.1871, 11.447], [4.1024, -0.0378, 14.7209], [4.1017, 4.7304, 11.4479], [6.1858, 3.5722, 14.7218], [6.145, 8.2931, 11.4681], [2.0577, -3.5557, 14.7682], [4.1018, -2.3506, 11.4686], [6.1461, -3.5558, 14.7681], [6.1474, 1.1869, 11.4472], [8.2026, 0.0014, 14.7789], [8.188, 4.7277, 11.4686], [4.1015, -7.0966, 14.7687], [6.1677, -5.929, 11.4686], [2.0166, 3.5718, 14.7209], [8.2112, -2.3637, 11.4682], [4.1016, 7.1045, 14.7785], [10.2539, 1.1756, 11.4679], [0.0013, 0.001, 14.7786]]}}}, {"form": 2, "energy, eV": {"r²SCAN": 0.95, "PBEsol": 0.8, "RPBE": 0.78}, "in r²SCAN": {"parts": [{"part": "Al vacancy", "site's depth under the top": 1.5}], "other atoms far off any site, with that distance": [["Al", 0.65], ["Al", 0.64], ["Al", 0.64]]}}], "hops, with energies likewise": [{"hop": 1, "from form": 2, "to form": 1, "moves": ["Al goes 2.17 Å, from Al's site to Al's site"], "saddle, eV": {"r²SCAN": 0.95, "PBEsol": 0.79}, "r²SCAN Vineyard prefactor from form 1, THz": 180.0}, {"hop": 2, "from form": 1, "to form": 1, "moves": ["Al goes 2.74 Å, from Al's site to Al's site", "Al goes 2.74 Å, from Al's site to Al's site"], "saddle, eV": {"r²SCAN": 0.91, "PBEsol": 0.71, "RPBE": 0.63}, "r²SCAN Vineyard prefactor from form 1, THz": 88.0}], "directions": {"in any direction": {"the hops in one period of r²SCAN's route, each in some orientation and sense": [2], "limiting hop": {"r²SCAN": 2, "PBEsol": 2, "RPBE": 2}, "migration barrier, eV": {"r²SCAN": 0.91, "PBEsol": 0.71, "RPBE": 0.63, "spread": "0.28 eV, or 37% of their mean size"}, "activation energy, with its formation, eV": {"r²SCAN": 1.93, "PBEsol": 1.77, "RPBE": 1.4, "spread": "0.52 eV, or 31% of their mean size"}, "rates": {"r²SCAN unstable mode, i THz": 1.9, "r²SCAN Vineyard prefactor from form 1, in the fixed cell, THz": 88.0, "log10 of the passages over one such saddle each way, per second, over the number of defects in the lowest form": {"100 °C": {"r²SCAN": 1.7, "PBEsol": 4.4, "RPBE": 5.4, "spread": 3.7}, "300 °C": {"r²SCAN": 5.9, "PBEsol": 7.7, "RPBE": 8.4, "spread": 2.5}, "400 °C": {"r²SCAN": 7.1, "PBEsol": 8.6, "RPBE": 9.2, "spread": 2.1}}}, "log10 of the defect's own diffusion coefficient at 300 °C, in cm²/s": {"r²SCAN": -8.5, "PBEsol": -6.8, "RPBE": -6.2}, "log10 of δD, in cm³/s": {"100 °C": {"r²SCAN": -34.6, "PBEsol": -32.4, "RPBE": -27.5, "spread": 7.1}, "300 °C": {"r²SCAN": -25.4, "PBEsol": -24.1, "RPBE": -20.9, "spread": 4.5}, "400 °C": {"r²SCAN": -22.9, "PBEsol": -21.8, "RPBE": -19.1, "spread": 3.8}}, "limiting saddle, in r²SCAN": {"moving atoms": [{"element": "Al", "off the straight line": 0.62, "neighbours": {"Cu": "2 at 2.36, 1 at 3.03, 1 at 3.12", "Al": "1 at 2.83, 2 at 2.85, 1 at 2.87, 1 at 2.94"}, "Bader charge": 1.28}, {"element": "Al", "off the straight line": 0.62, "neighbours": {"Cu": "2 at 2.36, 1 at 3.03, 1 at 3.12", "Al": "1 at 2.83, 2 at 2.85, 1 at 2.87, 1 at 2.94"}, "Bader charge": 1.28}], "structure": {"elements, in order": "Al18Cu18Al35Cu18", "positions": [[0.0, 0.0, 7.297], [2.0509, 1.1841, 9.0453], [2.0509, 3.5522, 7.297], [4.1017, 4.7362, 9.0453], [4.1017, 7.1044, 7.297], [6.1526, 8.2884, 9.0453], [2.0509, -3.5522, 7.297], [4.1017, -2.3681, 9.0453], [4.1017, 0.0, 7.297], [6.1526, 1.1841, 9.0453], [6.1526, 3.5522, 7.297], [8.2034, 4.7362, 9.0453], [4.1017, -7.1044, 7.297], [6.1526, -5.9203, 9.0453], [6.1526, -3.5522, 7.297], [8.2034, -2.3681, 9.0453], [8.2034, 0.0, 7.297], [10.2543, 1.1841, 9.0453], [2.0509, 1.1841, 6.5], [4.1017, 2.3681, 8.0941], [4.1017, 4.7362, 6.5], [6.1526, 5.9203, 8.0941], [6.1526, 8.2884, 6.5], [2.0509, -1.1841, 8.0941], [4.1017, -2.3681, 6.5], [6.1526, -1.1841, 8.0941], [6.1526, 1.1841, 6.5], [8.2034, 2.3681, 8.0941], [8.2034, 4.7362, 6.5], [4.1017, -4.7362, 8.0941], [6.1526, -5.9203, 6.5], [8.2034, -4.7362, 8.0941], [8.2034, -2.3681, 6.5], [10.2543, -1.1841, 8.0941], [10.2543, 1.1841, 6.5], [6.1526, -8.2884, 8.0941], [4.1136, 2.3697, 10.6298], [0.0124, 0.0043, 12.3013], [4.1071, -2.404, 13.9335], [6.1586, 5.9267, 10.6042], [2.0666, 3.556, 12.2425], [4.7595, 2.025, 14.1854], [6.1863, 6.0684, 15.4947], [2.0352, -1.193, 10.5966], [4.1064, 7.1071, 12.3019], [8.2715, 4.7869, 13.9504], [1.9369, -1.2498, 15.4896], [6.1598, -1.1746, 10.6299], [2.0607, -3.5436, 12.3014], [6.1603, -5.9157, 13.9314], [6.1843, -0.4423, 14.1847], [8.1862, 2.3581, 10.6559], [4.0289, -0.0421, 12.2243], [8.2493, -2.3693, 13.9464], [8.015, 2.2593, 15.0541], [4.1076, -4.7435, 10.6178], [6.1787, 3.5946, 12.2762], [10.3322, 1.2176, 13.9504], [4.1428, -4.7303, 15.4087], [8.2137, -4.7303, 10.613], [4.1096, -7.0998, 12.2743], [2.0225, 1.2068, 13.9336], [8.2134, -4.7304, 15.3632], [10.2628, -1.1821, 10.6041], [6.1637, -3.5404, 12.2427], [4.1236, 4.7768, 13.9463], [10.3993, -1.2287, 15.4952], [6.1492, -8.2797, 10.6178], [8.2533, 0.0013, 12.2762], [6.1709, 8.2992, 13.9121], [6.1783, -8.2557, 15.4087], [2.0406, 1.1844, 11.4388], [3.9059, -0.1131, 14.73], [4.1147, 4.7499, 11.4479], [6.2125, 3.7879, 14.7545], [6.1531, 8.2888, 11.4503], [2.0782, -3.544, 14.7774], [4.0969, -2.3774, 11.4388], [6.1779, -3.5232, 14.6796], [6.1183, 1.1642, 11.6209], [8.4376, -0.0659, 14.7546], [8.2104, 4.7447, 11.4564], [4.1177, -7.0951, 14.7282], [6.1682, -5.9113, 11.4544], [2.0886, 3.5598, 14.6794], [8.2217, -2.3638, 11.4478], [4.1273, 7.1193, 14.7883], [10.2652, 1.1858, 11.4563], [0.0209, 0.0197, 14.7775]]}}}}, "for reference, copper's vacancy on (111), calculated alike": {"migration barrier, eV": {"r²SCAN": 0.74, "PBEsol": 0.75, "RPBE": 0.63}, "activation energy, with its formation, eV": {"r²SCAN": 1.61, "PBEsol": 1.68, "RPBE": 1.35}}, "doubts": ["Some of these results are doubtful; see the notes after them."], "notes_on_the_results": {"doubts": ["In r²SCAN the Al adatom on (0001) forms for under 0.15 eV, so in equilibrium this face wouldn't stay in this form.", "In r²SCAN the Cu adatom on (0001) forms for under 0.15 eV, so in equilibrium this face wouldn't stay in this form."]}, "run_times": ["r²SCAN relaxation of the crystal, and its stresses in each functional, in the DFT code (5 atoms): 95 s on 16 vCPUs (AMD EPYC).", "r²SCAN relaxation of the clean face in the DFT code (10 atoms): 10 s on 16 vCPUs (Intel Xeon).", "r²SCAN relaxation, 3 runs (89 to 90 atoms): 8 to 14 s each on one H100.", "r²SCAN single point, with a search for lower electronic states, in the DFT code, 5 runs (89 to 90 atoms): 21 to 28 s each on one H100.", "PBEsol single point, with a search for lower electronic states, in the DFT code, 5 runs (89 to 90 atoms): 14 to 20 s each on one H100.", "RPBE single point, with a search for lower electronic states, in the DFT code, 5 runs (89 to 90 atoms): 14 to 15 s each on one H100.", "r²SCAN vibrations in the DFT code (90 atoms): 19 s on one H100.", "search for forms and paths on a learned potential (89 atoms): 156 s on 16 vCPUs (AMD EPYC).", "r²SCAN single points on proposed structures in the DFT code, 2 runs (89 atoms): 8 to 14 s each on one H100.", "r²SCAN climbing-image elastic band in the DFT code, 2 runs (89 atoms): 22 to 30 s each on one H100.", "r²SCAN vibrations, for some of the atoms, in the DFT code, 5 runs (89 atoms): 54 to 91 s each on one H100."]}